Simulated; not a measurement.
{"formula": "Ti4Ir2Pd3", "space_group": "C2/m", "property": "relaxed structure and formation energy", "method": {"name": "r²SCAN", "program": "dft", "known_error": "On alloys and other crystals with few anions or none in our tests, it missed measured formation enthalpies by 0.05 eV per atom and volumes by 1.5% on average. Its competing phases and elements may have used any of our builds. Put on one zero, their energies agreed within 0.13 meV per atom in nine of ten, but about one magnetic run in fifty ended in another state."}, "notes": ["A learned potential took the relaxation's first steps, and DFT finished it. No distortion of lower symmetry was looked for, except any that an order of spins or orbitals brings, so the crystal may be unstable against one.", "The values with spin–orbit coupling rest on a further run, with no atom moved and the spins started along c. All the others leave it out.", "The hull is built from a list of measured and predicted phases of these elements, in the same method. Most of those were relaxed by a learned potential and then loosely by DFT, which in a few left the potential's cell as it was.", "In our tests the cohesive energies of 22 transition metals missed by 0.4 eV per atom on average, and a compound carries its elements' errors in proportion.", "The states at the Fermi level are averaged over about 0.1 eV.", "A label such as Ti1 counts that element's sites, in the structure's order.", "The formation energy is relative to ω-Ti (lower in r²SCAN than its usual form), fcc Ir and fcc Pd (ferromagnetic in r²SCAN, unlike the real metal; the moments lower that metal by about 10 meV per Pd atom).", "Our list of phases has no other structure of this formula, so none was compared."], "caution": "Some of these results are doubtful; see the notes after them.", "structure": {"cell": {"a": 8.209, "b": 4.068, "c": 8.305, "beta": 99.87}, "sites": [["Ti", "4i", 0.0257, 0, 0.3382], ["Ti", "4i", 0.3384, 0, 0.1158], ["Ir", "4i", 0.3202, 0, 0.7928], ["Pd", "2a", 0, 0, 0], ["Pd", "4i", 0.3375, 0, 0.4384]], "relaxed_in": "r²SCAN", "before_relaxation": {"source": "a calculated one from the Alexandria database", "space_group": "C2/m", "cell": {"a": 8.32, "b": 4.027, "c": 8.426, "beta": 100.66}, "sites": [["Ti", "4i", 0.0244, 0, 0.3347], ["Ti", "4i", 0.3351, 0, 0.1153], ["Ir", "4i", 0.3227, 0, 0.7907], ["Pd", "2a", 0, 0, 0], ["Pd", "4i", 0.3384, 0, 0.4395]]}}, "values": {"formation_energy_eV_per_atom": -0.698, "energy_above_hull_meV_per_atom": 75, "cohesive_energy_eV_per_atom": 5.73, "band_gap_eV": 0.0, "states_at_fermi_level_per_eV_per_atom": 0.8, "unenhanced_sommerfeld_coefficient_mJ_per_K2_per_mol_of_atoms": 1.89, "density_g_per_cm3": 10.88, "volume_Å3_per_atom": 15.18, "magnetic_order": "ferromagnetic", "kind_of_order_is_decided_in_this_method": false, "net_moment_μB_per_formula_unit": 1.44, "formation_energy_with_spin_orbit_eV_per_atom": -0.696, "band_gap_with_spin_orbit_eV": 0.0, "states_at_fermi_level_with_spin_orbit_per_eV_per_atom": 0.79, "dimensions_of_bonding": 3, "is_polar": false, "nearest_neighbours_Å": {"Ti–Pd": 2.55, "Ti–Ir": 2.6}, "neighbours": {"Ti1": "6 Pd at 2.55 to 2.85 Å, 3 Ir (2 at 2.72 and 1 at 2.86 Å) and 4 Ti (1 at 2.79, 2 at 2.99 and 1 at 3.41 Å)", "Ti2": "4 Ir (2 at 2.60, 1 at 2.66 and 1 at 2.77 Å), 4 Pd (1 at 2.68, 2 at 2.69 and 1 at 2.78 Å) and 5 Ti (2 at 2.99, 2 at 3.00 and 1 at 3.41 Å)", "Ir": "7 Ti at 2.60 to 2.86 Å and 5 Pd (2 at 2.90, 2 at 2.94 and 1 at 2.97 Å)", "Pd1": "8 Ti (4 at 2.69 and 4 at 2.78 Å) and 4 Ir at 2.90 Å [cuboctahedron]", "Pd2": "6 Ti at 2.55 to 2.85 Å, 3 Pd (1 at 2.69 and 2 at 2.78 Å) and 3 Ir (2 at 2.94 and 1 at 2.97 Å) [cuboctahedron]"}, "lowest_mixture_of_other_formulas": [{"formula": "TiPd2", "space_group": "Immm", "share_of_atoms": 0.5, "formation_energy_eV_per_atom": -0.649, "structure_is_from": "the Materials Project"}, {"formula": "TiIr", "space_group": "Cmmm", "share_of_atoms": 0.333, "formation_energy_eV_per_atom": -0.957, "structure_is_from": "OQMD"}, {"formula": "Ti2Ir", "space_group": "I4/mmm", "share_of_atoms": 0.167, "formation_energy_eV_per_atom": -0.781, "structure_is_by_analogy": true}], "energy_above_that_mixture_meV_per_atom": 75}, "notes_on_the_results": {"notes": ["The magnetic order is undecided, since the lowest states are too close to rank with confidence. DFT often gives a metal weak moments that the real one lacks, so this one's may not be real."]}, "run_times": {"relaxation_and_ground_state": ["The learned potential PET-MAD, first guess at the structure, which DFT may not use (9 atoms): 12 s on 4 vCPUs (AMD EPYC).", "r²SCAN single point, 2 runs (9 atoms): 11 s (288 k-points, light settings) and 12 s (72 k-points, spin-polarised) on 4 vCPUs (AMD EPYC).", "r²SCAN single point, 22 runs: from 10 s (9 atoms, 288 k-points, spin-polarised, light settings) to 1.8 min (18 atoms, 384 k-points, spin-polarised) on 16 vCPUs (AMD EPYC), summing to 9.2 min.", "r²SCAN relaxation, 4 runs: from 17 s (9 atoms, 300 k-points, 7 steps) to 2.3 min (18 atoms, 384 k-points, spin-polarised, 6 steps) on 16 vCPUs (AMD EPYC), summing to 4.6 min.", "r²SCAN single point, 11 runs (spin-polarised, light settings): from 41 s to 95 s (both of those: 18 atoms, 144 k-points) on 16 vCPUs (AMD EPYC), summing to 11 min.", "r²SCAN single point with band energies (9 atoms, 768 k-points, bands at 414 k-points, spin-polarised): 43 s on 16 vCPUs (AMD EPYC).", "r²SCAN single point with density of states (9 atoms, 147 k-points, 1,176-point k-mesh for the density of states, spin-polarised): 17 s on 16 vCPUs (AMD EPYC).", "r²SCAN+SOC single point with density of states (9 atoms, 147 k-points, 1,176-point k-mesh for the density of states): 56 s on 16 vCPUs (AMD EPYC).", "Together these used 7.3 vCPU-hours."]}}